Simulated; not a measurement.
{"material": "amorphous SiO₂/largely crystalline HfO₂ with an oxide layer of 50% Ce and 50% Te", "family": "dipole layers between amorphous silica and largely crystalline hafnia", "design": {"dopant": "Ce", "codopant": "Te", "share": 50}, "added_cations_1e14_per_cm2": {"Ce": 3.63, "Te": 3.63}, "method": "Learned potentials made this structure. NEP89 quenched the two films, and PET-MAD relaxed them, and then, with every mass set to 25 u, melted the middle of the stack at 5000 K, held it at 3200 K for 4.5 ps, cooled it to 1400 K in 9 ps and then to 100 K, and relaxed it. r²SCAN at 500 eV (PAW, Γ point, dipole correction) then relaxed it for up to 12 steps, towards 0.12 eV/Å. Atoms tagged 0 stayed where the potentials put them, and those tagged 2 moved as one body. The undoped stacks' and crystalline oxides' values were calculated beforehand in the DFT code, with the same PAW files. A threshold shift is the vacuum step of a blank, which is the same stack with a layer of HfO₂, less this stack's.", "check_against_measurements": "This method missed its check: for six elements, differences between mean shifts were 0.32 V off, where 0.25 was allowed and predicting no change gives 0.44. That supports a large change's direction, and not its size. The other quantities are unchecked. No measured shift was compared for Ce. No measured shift was compared for Te.", "limits": "There is no silicon channel, gate metal or fixed charge, and the layer was put at the interface by hand. The potentials have no explicit long-range electrostatics. PET-MAD's energies favour large dipoles more than r²SCAN's do, so it probably exaggerates differences between layers. The slab's free faces can set its gap. The melt's height is fixed by an assumed volume for each oxide, which the added thickness mostly repeats.", "note": "This is one small glass. Its step scatters from glass to glass by 0.6 to 1.2 V, depending on the layer, so only the mean of many is a prediction. A state's shares are as the DFT code divides it among the atoms, and another division would give other shares.", "zero_of_the_shifts": "The blank only adds HfO₂ to HfO₂, which should shift nothing, yet its vacuum step lies 0.26 ± 0.05 V from that of the stack with no layer, for an unknown cause. So the zero of these shifts is unsure by about that much, and those from the blank were mostly more negative than the measured ones.", "threshold_shift_of_all_cells_V": {"mean": -0.607, "standard_error": 0.07, "cells": 121, "mean_from_the_stack_with_no_layer": -0.352}, "r2SCAN": {"vacuum_step_hafnia_less_silica_eV": -1.192, "slab_gap_eV": 1.17, "highest_filled_state_shares": {"O": 0.8, "Si": 0.0, "Hf": 0.04, "Ce": 0.01, "Te": 0.15}, "lowest_empty_state_shares": {"O": 0.05, "Si": 0.0, "Hf": 0.0, "Ce": 0.95, "Te": 0.0}, "threshold_shift_V": -0.203, "largest_force_left_eV_per_angstrom": 0.25, "dopants": {"Ce": {"effective_coordination_number": 4.46, "oxygen_bond_angstrom": 2.2, "share_of_its_oxygens_on_Si": 0.5, "share_of_its_oxygens_on_Hf": 0.5}, "Te": {"effective_coordination_number": 3.68, "oxygen_bond_angstrom": 1.968, "share_of_its_oxygens_on_Si": 0.12, "share_of_its_oxygens_on_Hf": 0.88}}, "Si_O_Si_bridges": 43, "oxygens_on_one_Si": 11, "O_O_bonds": 0}, "structure_from_the_learned_potentials": {"cell_angstrom": [10.5, 10.5, 30.0], "elements": "O O Si O Si O O O O O Si Si O O O O O O O Si O O Si O O O O O Si O O O O Si O Si O Si O O Si O O O Si O O O Si O Si Si Si Si Si O O O O O O O O O Si Si Si Si O Si O Si O O O Hf O O O O O O O Hf Hf O O O O O Hf Hf O O O O O O Hf Hf O O Hf O Hf O O Hf Hf O Hf Hf O O Hf O Hf O O Hf O O O O O O Hf O Hf O O Hf O O O Hf O Hf Hf O O Hf Hf O Ce Te Te O Te O O O O O O O O O O O O Te Ce O O Ce Ce O", "tags": "111011001000011111000100110010101011101010011011010000000011000001111111212212121112222111212211112111111221122112221222212122221122111211222112111111111111111111111111", "positions_angstrom": [[1.748, 3.591, 11.655], [8.868, 5.748, 11.406], [2.227, 0.489, 9.635], [2.556, 7.418, 8.84], [0.272, 2.735, 10.938], [1.84, 3.908, 14.468], [2.048, 0.667, 8.012], [3.734, 3.728, 6.079], [1.633, 9.525, 9.999], [0.396, 8.59, 7.795], [4.088, 7.032, 8.489], [5.14, 9.681, 6.96], [4.251, 5.845, 7.402], [6.119, 8.523, 14.19], [5.21, 10.479, 12.443], [7.196, 3.847, 12.507], [0.088, 7.346, 9.948], [9.571, 8.087, 12.261], [7.866, 5.01, 7.69], [4.957, 4.532, 6.763], [5.914, 10.472, 8.162], [8.265, 10.45, 9.4], [1.022, 4.642, 8.653], [4.654, 8.32, 7.699], [6.439, 1.414, 10.616], [6.092, 9.294, 10.316], [7.579, 8.41, 7.991], [7.849, 2.363, 8.429], [9.35, 1.66, 13.498], [9.134, 9.117, 5.918], [0.024, 3.952, 9.76], [1.551, 3.405, 7.741], [7.081, 4.366, 10.023], [1.189, 8.236, 9.143], [7.187, 2.001, 17.293], [10.106, 6.829, 11.417], [4.426, 8.007, 12.152], [7.139, 3.821, 8.509], [3.592, 5.558, 11.816], [9.204, 5.132, 5.547], [2.118, 5.115, 11.287], [6.347, 9.361, 5.885], [3.873, 10.435, 6.287], [2.199, 5.167, 9.651], [4.83, 9.066, 13.325], [7.524, 7.031, 5.804], [6.268, 6.14, 11.897], [1.298, 1.55, 10.384], [2.306, 0.413, 6.429], [1.586, 3.887, 18.146], [7.704, 5.474, 6.141], [7.001, 9.549, 8.985], [0.225, 5.644, 5.934], [2.143, 3.384, 6.199], [7.676, 8.526, 6.365], [5.615, 3.677, 7.98], [6.231, 4.824, 5.735], [2.024, 1.841, 5.696], [4.89, 6.721, 9.831], [9.251, 2.026, 10.587], [0.423, 7.21, 5.478], [0.58, 5.734, 7.528], [1.295, 9.807, 5.763], [1.266, 4.502, 5.37], [0.193, 8.676, 6.203], [4.786, 6.603, 11.442], [7.406, 5.053, 11.443], [7.992, 1.491, 9.817], [4.259, 2.607, 13.647], [9.516, 7.132, 16.157], [3.829, 0.496, 10.168], [5.313, 0.174, 10.788], [9.237, 7.062, 22.795], [2.303, 6.234, 19.085], [7.488, 9.815, 24.569], [5.74, 8.526, 24.189], [4.046, 0.452, 21.041], [2.242, 4.542, 22.606], [2.385, 8.699, 16.441], [3.992, 2.132, 24.628], [9.09, 3.058, 18.826], [3.81, 3.302, 20.245], [7.251, 3.183, 20.479], [9.244, 3.283, 24.194], [0.489, 0.698, 23.095], [5.746, 4.534, 22.609], [0.493, 2.132, 24.622], [5.902, 7.659, 20.258], [0.528, 0.533, 20.987], [2.403, 0.473, 18.432], [9.238, 8.527, 24.188], [9.465, 9.81, 20.448], [3.985, 9.816, 24.563], [7.489, 7.374, 24.616], [7.9, 10.385, 15.457], [9.043, 7.803, 20.244], [5.522, 5.326, 18.859], [0.826, 8.772, 19.988], [7.489, 5.943, 23.089], [7.541, 1.606, 19.265], [5.812, 0.584, 18.963], [8.47, 2.604, 14.539], [5.62, 9.748, 20.423], [6.608, 4.982, 15.739], [2.328, 10.178, 20.27], [3.987, 7.376, 24.615], [3.989, 4.571, 24.561], [2.251, 4.519, 20.357], [3.004, 0.073, 16.556], [0.485, 9.817, 24.56], [3.988, 5.945, 23.089], [5.949, 6.853, 15.62], [1.921, 6.197, 16.179], [7.494, 2.13, 24.63], [3.99, 0.698, 23.101], [0.491, 4.573, 24.557], [4.262, 6.929, 19.071], [5.743, 9.785, 22.611], [2.24, 7.064, 22.791], [5.744, 3.28, 24.196], [2.242, 1.812, 22.807], [3.532, 9.402, 14.226], [5.739, 7.058, 22.799], [7.923, 7.526, 15.966], [2.237, 9.788, 22.605], [9.242, 4.537, 22.606], [2.242, 3.284, 24.191], [5.743, 1.809, 22.814], [1.056, 4.472, 16.189], [10.08, 7.649, 17.564], [9.24, 1.813, 22.81], [7.491, 0.695, 23.102], [0.45, 5.718, 20.965], [10.241, 7.954, 14.974], [9.752, 5.482, 15.991], [2.238, 8.528, 24.185], [8.059, 0.861, 12.794], [5.495, 4.282, 20.518], [0.489, 5.947, 23.084], [7.494, 4.571, 24.564], [9.234, 9.788, 22.609], [9.187, 4.363, 20.479], [0.364, 6.979, 19.256], [0.49, 7.377, 24.611], [8.794, 9.212, 13.914], [0.385, 2.32, 18.516], [2.369, 2.27, 13.688], [9.382, 5.546, 18.927], [7.515, 7.069, 19.296], [7.528, 0.279, 20.964], [0.556, 3.246, 20.37], [0.979, 6.097, 11.951], [7.34, 9.068, 18.894], [10.306, 2.844, 16.626], [2.288, 1.538, 15.483], [9.213, 0.513, 18.899], [10.203, 0.402, 14.041], [7.529, 5.708, 20.893], [4.122, 6.743, 14.852], [4.89, 0.292, 16.252], [3.784, 8.805, 19.704], [2.404, 7.591, 14.895], [8.134, 3.689, 16.452], [10.328, 2.594, 12.593], [5.28, 7.608, 17.336], [6.364, 2.154, 13.329], [6.638, 9.987, 16.968], [3.987, 5.787, 20.957]]}, "structure_after_r2SCAN": {"cell_angstrom": [10.5, 10.5, 30.0], "elements": "O O Si O Si O O O O O Si Si O O O O O O O Si O O Si O O O O O Si O O O O Si O Si O Si O O Si O O O Si O O O Si O Si Si Si Si Si O O O O O O O O O Si Si Si Si O Si O Si O O O Hf O O O O O O O Hf Hf O O O O O Hf Hf O O O O O O Hf Hf O O Hf O Hf O O Hf Hf O Hf Hf O O Hf O Hf O O Hf O O O O O O Hf O Hf O O Hf O O O Hf O Hf Hf O O Hf Hf O Ce Te Te O Te O O O O O O O O O O O O Te Ce O O Ce Ce O", "tags": "111011001000011111000100110010101011101010011011010000000011000001111111212212121112222111212211112111111221122112221222212122221122111211222112111111111111111111111111", "positions_angstrom": [[1.944, 3.566, 11.59], [8.882, 5.68, 11.395], [2.254, 0.483, 9.63], [2.556, 7.418, 8.84], [0.281, 2.729, 10.868], [2.206, 4.045, 14.259], [2.048, 0.667, 8.012], [3.734, 3.728, 6.079], [1.648, 9.524, 10.001], [0.396, 8.59, 7.795], [4.088, 7.032, 8.489], [5.14, 9.681, 6.96], [4.251, 5.845, 7.402], [6.496, 8.677, 14.07], [5.375, 10.573, 12.41], [7.239, 3.777, 12.549], [0.112, 7.305, 9.937], [9.603, 8.01, 12.226], [7.866, 5.01, 7.69], [4.957, 4.532, 6.763], [5.914, 10.472, 8.162], [8.282, 10.432, 9.383], [1.022, 4.642, 8.653], [4.654, 8.32, 7.699], [6.492, 1.436, 10.546], [6.093, 9.319, 10.313], [7.579, 8.41, 7.991], [7.849, 2.363, 8.429], [9.498, 1.819, 13.438], [9.134, 9.117, 5.918], [0.029, 3.96, 9.759], [1.551, 3.405, 7.741], [7.084, 4.329, 10.037], [1.189, 8.236, 9.143], [7.746, 2.188, 17.21], [10.126, 6.744, 11.387], [4.602, 8.05, 12.227], [7.139, 3.821, 8.509], [3.614, 5.669, 11.819], [9.204, 5.132, 5.547], [2.186, 5.13, 11.269], [6.347, 9.361, 5.885], [3.873, 10.435, 6.287], [2.211, 5.171, 9.633], [5.143, 9.166, 13.284], [7.524, 7.031, 5.804], [6.303, 6.085, 11.911], [1.327, 1.548, 10.38], [2.306, 0.413, 6.429], [2.243, 3.97, 17.874], [7.704, 5.474, 6.141], [7.001, 9.549, 8.985], [0.225, 5.644, 5.934], [2.143, 3.384, 6.199], [7.676, 8.526, 6.365], [5.615, 3.677, 7.98], [6.231, 4.824, 5.735], [2.024, 1.841, 5.696], [4.914, 6.775, 9.839], [9.293, 1.971, 10.565], [0.423, 7.21, 5.478], [0.58, 5.734, 7.528], [1.295, 9.807, 5.763], [1.266, 4.502, 5.37], [0.193, 8.676, 6.203], [4.857, 6.645, 11.452], [7.425, 4.975, 11.469], [8.015, 1.478, 9.791], [4.416, 2.69, 13.312], [10.02, 7.254, 15.939], [3.848, 0.513, 10.186], [5.366, 0.242, 10.758], [9.967, 7.224, 22.592], [3.023, 6.346, 18.893], [8.217, 9.977, 24.366], [6.47, 8.688, 23.986], [4.756, 0.598, 20.832], [2.972, 4.705, 22.403], [2.9, 8.841, 16.441], [4.721, 2.294, 24.425], [9.769, 3.146, 18.732], [4.512, 3.474, 20.054], [7.922, 3.325, 20.297], [9.973, 3.446, 23.99], [1.219, 0.861, 22.892], [6.475, 4.696, 22.406], [1.223, 2.295, 24.419], [6.627, 7.771, 20.082], [1.286, 0.672, 20.76], [3.257, 0.542, 18.12], [9.968, 8.689, 23.985], [10.24, 9.95, 20.249], [4.714, 9.979, 24.36], [8.218, 7.537, 24.413], [8.474, 10.445, 15.531], [9.772, 7.95, 20.005], [6.225, 5.472, 18.647], [1.547, 8.929, 19.669], [8.219, 6.106, 22.886], [8.233, 1.72, 19.133], [6.455, 0.72, 18.799], [8.725, 2.724, 14.567], [6.324, 9.859, 20.282], [7.049, 5.103, 15.62], [3.075, 10.34, 19.973], [4.716, 7.539, 24.412], [4.719, 4.734, 24.358], [2.952, 4.678, 20.191], [3.631, 0.237, 16.165], [1.215, 9.98, 24.357], [4.717, 6.108, 22.886], [6.436, 6.981, 15.457], [2.279, 6.362, 16.251], [8.223, 2.292, 24.427], [4.72, 0.861, 22.898], [1.221, 4.735, 24.354], [4.953, 7.063, 18.908], [6.473, 9.947, 22.408], [2.97, 7.227, 22.588], [6.473, 3.443, 23.993], [2.972, 1.975, 22.604], [3.937, 9.566, 14.288], [6.469, 7.221, 22.596], [8.44, 7.612, 15.62], [2.966, 9.951, 22.402], [9.971, 4.7, 22.403], [2.972, 3.446, 23.988], [6.472, 1.972, 22.611], [1.527, 4.573, 16.023], [10.485, 7.795, 17.375], [9.97, 1.975, 22.606], [8.221, 0.858, 22.899], [1.166, 5.917, 20.736], [10.798, 8.105, 14.808], [10.226, 5.606, 15.774], [2.968, 8.691, 23.982], [8.162, 0.981, 12.877], [6.198, 4.435, 20.318], [1.218, 6.11, 22.881], [8.224, 4.733, 24.361], [9.963, 9.95, 22.406], [9.916, 4.535, 20.284], [1.079, 7.122, 18.938], [1.22, 7.539, 24.408], [9.186, 9.32, 13.83], [1.05, 2.451, 18.317], [2.545, 2.374, 13.458], [10.178, 5.612, 18.676], [8.223, 7.273, 19.084], [8.233, 0.412, 20.778], [1.28, 3.4, 20.145], [0.983, 6.016, 11.941], [7.956, 9.229, 18.712], [10.792, 3.006, 16.491], [2.647, 1.67, 15.295], [9.895, 0.632, 18.723], [10.484, 0.601, 13.82], [8.275, 5.875, 20.666], [4.533, 6.849, 14.931], [5.505, 0.786, 15.702], [4.506, 8.913, 19.584], [2.8, 7.685, 14.949], [8.629, 3.916, 16.427], [10.363, 2.821, 12.494], [5.919, 7.846, 17.172], [6.476, 2.15, 13.627], [7.041, 10.187, 16.864], [4.712, 5.951, 20.765]]}, "run_times": ["melt and quench of 2 cells with the learned potential PET-MAD, 64 runs (168 atoms): 3,313 to 7,117 s each on 4 vCPUs (AMD EPYC).", "r²SCAN relaxation, 127 runs (168 atoms): 425 to 18,325 s each on 16 vCPUs (AMD EPYC, Intel Xeon).", "HSE06 single point, 4 runs (168 atoms): 764 to 3,109 s each on 16 vCPUs (AMD EPYC, Intel Xeon)."]}